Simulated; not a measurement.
{"formula": "YMgRu", "space_group": "P2_1/c", "property": "plasma frequency and Fermi velocity", "method": {"name": "r²SCAN", "program": "The DFT code and BoltzTraP2 26.3.1", "known_error": "In our tests on 28 metals, its plasma frequencies missed the measured ones by 13% in the median and were mostly too high, most of all in the magnets Fe and FeSn, at 1.7 and 2.6 times the measured."}, "notes": ["BoltzTraP2 interpolated the bands from 4613 irreducible k-points. The sums over the Fermi surface are at 300 K, without spin–orbit coupling. The plasma frequency is Drude's, unscreened. All electrons are taken to have one mean free path λ, which isn't calculated. Correlations that make electrons heavier are left out."], "structure": {"cell": {"a": 6.387, "b": 5.553, "c": 7.922, "beta": 112.21}, "sites": [["Y", "4e", 0.1584, 0.1022, 0.3685], ["Mg", "4e", 0.4182, 0.6015, 0.3052], ["Ru", "4e", 0.1656, 0.6145, 0.5185]], "relaxed_in": "r²SCAN", "starting_structure": "a calculated one from the Alexandria database"}, "values": {"plasma_frequency_eV": 2.26, "rms_fermi_velocity_1e5_m_per_s": 2.39, "resistivity_times_mean_free_path_1e-16_ohm_m2": 25.7, "lowest_plasma_frequency_eV": 2.15, "highest_plasma_frequency_eV": 2.33, "resistivity_times_mean_free_path_along_best_axis_1e-16_ohm_m2": 24.4, "resistivity_times_mean_free_path_along_worst_axis_1e-16_ohm_m2": 28.3}, "ground_state": {"method": "r²SCAN", "program": "dft", "energy_above_hull_meV_per_atom": 36, "magnetic_order": "none"}, "notes_on_the_results": {"notes": ["The plasma frequency is 2.33 eV at 5° from a, 2.29 along b and 2.15 at 5° from the normal to the ab plane, with a root mean square of 2.26. On their own k-mesh, these sums have 0.74 states per eV and atom at the Fermi level.", "The resistivity times λ is 24.4 × 10⁻¹⁶ Ω m² at 4° from a, 24.8 along b and 28.3 at 4° from the normal to the ab plane, with a harmonic mean of 25.7."]}, "run_times": {"this_property": ["r²SCAN single point with band energies, 13 runs (12 atoms, 180 k-points): from 7 s (bands at 88 k-points) to 56 s (bands at 1,154 k-points) on 16 vCPUs, summing to 5.3 min.", "BoltzTraP2, band interpolation and Boltzmann transport, 4 runs (12 atoms): from 3 s (7 bands, 88 irreducible k-points) to 11 s (8 bands, 1,650 irreducible k-points) on 4 vCPUs (Intel Xeon), summing to 20 s.", "BoltzTraP2, band interpolation and Boltzmann transport (12 atoms, 8 bands, 4,613 irreducible k-points): 54 s on 32 vCPUs (AMD EPYC).", "Together these used 1.9 vCPU-hours."]}}